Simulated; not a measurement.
{"formula": "Ti8GaC4", "space_group": "I4/m", "property": "surface energy and work function", "of": {"face": "(1 1 0)", "terminations": ["Ga, with Ti at 0.30 Å beneath it as cut", "Ti, with C at 0.95 Å, Ti at 1.94 Å and Ti at 2.20 Å beneath it as cut"]}, "method": {"name": "r²SCAN on a slab", "program": "dft", "known_error": "In our r²SCAN tests, work functions were 0.2 eV too low on average and up to 0.7 (37 faces of 16 crystals), and five elements' mean surface energies within 21% of measurement; compounds' are untested."}, "notes": ["The surface stress is rough: in our test on one face of a metal, it went from 0.8 to 1.9 N/m with the mesh and the thickness.", "The cut breaks 25.8 Ti–Ti (2.98 to 3.00 Å), 17.2 Ti–Ga (2.95 Å) and 8.6 Ti–C (2.09 Å) bonds per nm², for the two new faces together.", "The slab's two sides differ, so its energy and stress are their means, and any pair of numbers is in the order of the terminations.", "The slab is bare and stoichiometric. A learned potential (PET-OMat) chose its cut and starting positions, from which r²SCAN relaxed it, with its middle held. A reconstruction may have been missed, and no other thickness was tried."], "structure": {"cell": {"a": 10.552, "c": 3.111}, "sites": [["Ti", "8h", 0.0422, 0.3426, 0], ["Ti", "8h", 0.3128, 0.3529, 0], ["Ga", "2a", 0, 0, 0], ["C", "8h", 0.1547, 0.6774, 0]], "relaxed_in": "r²SCAN", "starting_structure": "a calculated one from the Alexandria database", "slab": {"atoms": 26, "thickness_A": 14.9, "surface_cell": {"a": 3.11, "b": 7.62, "gamma": 78.2}}}, "values": {"mean_surface_energy_J_per_m2": 2.29, "work_function_eV": [3.78, 2.95], "mean_tensile_surface_stress_averaged_over_directions_N_per_m": 0.9, "outer_atoms_move_out_from_slab_middle_A": [{"Ga": -0.46}, {"Ti": -0.26}]}, "ground_state": {"method": "r²SCAN", "program": "dft", "energy_above_hull_meV_per_atom": 54, "magnetic_order": "none"}, "notes_on_the_results": {"notes": ["Another cut of this face gives 2.22 J/m²."]}, "run_times": {"this_property": ["The learned potential PET-OMat, first guess at the structure, which DFT may not use (13 atoms): 8 s on 4 vCPUs (Intel Xeon).", "The learned potential PET-OMat, screening and relaxations of candidate slabs, 3 runs (at most 112 atoms): from 45 s (1 face) to 7.0 min (14 faces) on 16 vCPUs, summing to 8.7 min.", "r²SCAN relaxation in a fixed cell (52 atoms, 36 k-points, cell with vacuum, 8 steps): 7 s on one H100 GPU.", "r²SCAN single point, 2 runs: 5 s (26 atoms, 648 k-points) and 6 s (52 atoms, 72 k-points, cell with vacuum) on one H100 GPU.", "r²SCAN single point (13 atoms, 1,440 k-points): 2.2 min on 4 vCPUs (Intel Xeon 6975P-C).", "r²SCAN relaxation in a fixed cell, 3 runs (cell with vacuum): from 66 s (26 atoms, 60 k-points, 6 steps) to 82 s (91 atoms, 16 k-points, 7 steps) on 16 vCPUs (AMD EPYC), summing to 3.8 min.", "r²SCAN single point, 5 runs: from 41 s (13 atoms, 1,296 k-points) to 91 s (52 atoms, 72 k-points, cell with vacuum) on 16 vCPUs (AMD EPYC), summing to 6.0 min.", "Together these used 5.1 vCPU-hours and 18 s of an H100.", "These runs were for 4 cuts of its faces together."]}}